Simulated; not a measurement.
{"formula": "ScNi2Si2", "space_group": "I4/mmm", "property": "vacancy", "of": {"defect": "Si vacancy", "charge": 0}, "method": {"name": "r²SCAN supercell, relaxed in a fixed cell", "program": "dft", "known_error": "In 25 pure metals the vacancy's energy was 0.3 eV from the measured one on average and up to 1.1 eV off; no alloy or metallic compound was checked, and of magnetic compounds only two oxides, whose O vacancies were 0.3 and 0.9 eV too high."}, "notes": ["It is in a supercell of 60 atoms that repeats every 9.5 Å.", "In the compound the chemical potential of Si is at most its element's, and wherever it is lower, the vacancy costs less by as much."], "caution": "Some of these results are doubtful; see the notes after them.", "structure": {"cell": {"a": 3.794, "c": 9.527}, "sites": [["Sc", "2a", 0, 0, 0], ["Ni", "4d", 0, 0.5, 0.25], ["Si", "4e", 0, 0, 0.3782]], "relaxed_in": "r²SCAN", "starting_structure": "a calculated one from the Materials Project"}, "values": {"formation_energy_with_its_atom_put_in_its_element_eV": 2.86, "the_same_with_no_atom_moved_eV": 2.99, "element_as": "Si (space group Fd-3m)", "change_of_net_moment_muB": 0.0}, "ground_state": {"method": "r²SCAN", "program": "dft", "energy_above_hull_meV_per_atom": 0, "magnetic_order": "none"}, "notes_on_the_results": {"notes": ["The energy with no atom moved is rough, since it adds the gain by relaxing as found on the relaxation's coarser k-points.", "Relaxing moves the nearest atoms: 4 Ni by 0.10 Å inwards; 1 Si by 0.17 Å inwards.", "The final run's finer k-points lowered the vacancy's energy by 0.14 eV, which is included. A learned potential (PET-OMat) gave DFT its first guess, and found no other low minimum by pushing the atoms around this vacancy."]}, "run_times": {"this_property": ["The learned potential PET-OMat, relaxations of a supercell with a vacancy (59 atoms, 1 defect position): 36 s on 16 vCPUs (AMD EPYC).", "r²SCAN relaxation in a fixed cell, 2 runs (3×3×3 k-mesh, 4 steps): 44 s (59 atoms) and 46 s (60 atoms) on 16 vCPUs (AMD EPYC).", "r²SCAN single point, 5 runs: from 26 s (5 atoms, 2,160 k-points) to 1.9 min (59 atoms, 180 k-points) on 16 vCPUs (AMD EPYC), summing to 5.8 min.", "r²SCAN single point (5 atoms, 324 k-points): 8 s on 4 vCPUs (Intel Xeon).", "Together these used 2.1 vCPU-hours.", "Its runs, timed or not, include those on the perfect crystal, but not any shared ones behind its element's energy."]}}